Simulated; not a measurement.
{"formula": "KF·2H2O", "space_group": "Pmc2_1", "property": "point defect", "of": {"defect": "K vacancy"}, "method": {"name": "DD-RSH-CAM supercell at one k-point, with the atoms held where r²SCAN+rVV10 left them after a search in PBEsol, and corrected for its size", "program": "VASP 6.6.1, with our DFT code for the band gap and the permittivities, and pydefect 0.10.1 for the correction"}, "notes": ["Charges from +1 to −1 were calculated, in a supercell of 64 atoms whose images lie 9.6 Å apart. There, at one mean-value k-point, away from Γ, VASP relaxed five defect structures with PBEsol, and then, with r²SCAN+rVV10, the best at each charge that the defect held. A relaxation stops, often at its first step in the second functional, once it is predicted to gain under 4 meV more in the first or 8 meV in the second, and that gain is counted. One that runs out of steps may have up to 50 meV left. The size correction (after Kumagai and Oba) uses a static permittivity of 3.7 to 4.6 by axis.", "In our tests on nine oxides of Zn, Cd or main-group metals, DD-RSH-CAM's gap was always wider than the measured one, by 0.7 eV on average. So this gap may be too wide, and levels may lie nearer one edge or both than is given.", "The remaining notes are on the crystal's structure and ground state.", "The gap in r²SCAN+rVV10 is typically 20 to 30% too narrow, by our tests."], "caution": "Some of these results are doubtful; see the notes after them.", "values": {"host_band_gap_eV": 11.6, "stable_charges": [0, -1], "further_charges_may_be_stable": true, "transition_levels": [{"charges": "0/-1", "above_valence_band_eV": 4.51, "below_conduction_band_eV": 7.09}]}, "structure": {"cell": {"a": 4.054, "b": 5.099, "c": 8.654}, "sites": [["K", "2a", 0, 0.1093, 0], ["O", "2a", 0, 0.3009, 0.2903], ["O", "2b", 0.5, 0.2068, 0.6048], ["H", "2b", 0.5, 0.2739, 0.7106], ["H", "2b", 0.5, 0.3621, 0.5386], ["H", "4c", 0.1906, 0.4054, 0.3228], ["F", "2b", 0.5, 0.4028, 0.893]], "relaxed_in": "r²SCAN+rVV10", "starting_structure": "a calculated one from the Materials Project"}, "ground_state": {"method": "r²SCAN+rVV10", "program": "our DFT code", "energy_above_hull_meV_per_atom": 0, "magnetic_order": "none"}, "notes_on_the_results": {"notes": ["VASP then ran DD-RSH-CAM on three of the defect's structures and on the perfect cell, with the atoms held. Those are the states that were stable in r²SCAN or might become so, and the hybrid hasn't tested any other charge. The valence-band top is the perfect cell's highest level, moved by r²SCAN's step from its k-point to the true top, and the gap of 11.6 eV is DD-RSH-CAM's by our DFT code. DD-RSH-CAM's share of exact exchange falls from 100% at short range to 52% at long range, which is the inverse of the crystal's electronic permittivity, and is half way between at 0.3 Å.", "As the Fermi level rises through the gap, the defect's charge goes from 0 to −1. (0/−1) lies 4.51 eV above the valence-band top and 7.09 eV below the conduction-band bottom. No positive state was found to be stable in the gap (but no starting structure put a second hole into the first one's distortion).", "Counting from the valence-band top, the study from r²SCAN+rVV10's energies, in HSE06's gap of 7.3 eV, has (0/−1) at 2.88 eV. That puts (0/−1) 4.39 eV below HSE06's conduction-band bottom. That study's energy at a charge of 0 isn't plain r²SCAN's, whose self-interaction tends to spread a carrier. The trapped hole's energy is taken from its orbital, as calculated in the same structure without that carrier.", "At a charge of −1, its 2 nearest F (at first 2.68 Å away) move about 0.25 Å outwards, its 4 nearest O (at first 2.70 to 2.77 Å away) move about 0.15 Å outwards, and its 8 nearest H (at first 3.01 to 3.27 Å away) move about 0.05 Å outwards. At a charge of 0, with one unpaired electron and 95% of the atoms' spin on one O, its 2 nearest F (at first 2.68 Å away) move about 0.25 Å outwards, its 4 nearest O (at first 2.70 to 2.77 Å away) move about 0.1 Å outwards, and its 8 nearest H (at first 3.01 to 3.27 Å away) move by up to 0.1 Å outwards and 0.1 Å inwards.", "At a charge of 0, DD-RSH-CAM leaves a force of 1.8 eV/Å, net of any in the perfect cell, on an atom, so that state might gain up to some tenths of an eV by relaxing. With self-interaction taken out, the study in r²SCAN traps a hole 2.88 eV from the valence-band top, at a charge of 0. Methods can differ by half an eV or more on such a carrier, even on one structure."], "on_the_method": {"known_error": "This sort of defect wasn't checked systematically, but donors' levels deeper than 0.1 eV were 0.4 eV from measured ones on average, and anion vacancies' 0.2 eV."}}, "run_times": {"this_property": ["Our DFT code, r²SCAN DFPT permittivity and Born charges with their ground state (16 atoms, 48 k-points, further k-points of its own for the field's response): 10 s on 16 vCPUs (AMD EPYC).", "Our DFT code, RPA@r²SCAN dielectric matrix at one q-point with its ground state (16 atoms, 4 k-points, 746 empty bands, 150 eV screening cutoff): 22 s on 16 vCPUs (Intel Xeon).", "Our DFT code, DD-RSH-CAM single point (16 atoms, 32 k-points): 36 s on 16 vCPUs (Intel Xeon).", "Our DFT code, r²SCAN single point, 2 runs (16 atoms): 8 s (48 k-points) and 15 s (210 k-points) on 4 vCPUs (AMD EPYC).", "Our DFT code, r²SCAN single point with band energies (16 atoms, 48 k-points, bands at 85 k-points): 7 s on 16 vCPUs (AMD EPYC).", "Our DFT code, r²SCAN single point with band energies, 2 runs (16 atoms, 48 k-points): 8 s (bands at 8 k-points) and 10 s (bands at 16 k-points) on 4 vCPUs (AMD EPYC).", "Our DFT code, HSE06 single point (16 atoms, 32 k-points): 20 s on 16 vCPUs (Intel Xeon).", "Our DFT code, r²SCAN single point with band energies (16 atoms, 108 k-points, bands at 4 k-points): 14 s on 4 vCPUs (Intel Xeon).", "Our DFT code, r²SCAN DFPT Γ-point phonons, permittivity and Born charges with their ground state (16 atoms, 48 k-points, further k-points of its own for the field's response): 39 s on 4 vCPUs (AMD EPYC 9R45).", "pydefect, finite-size charge corrections, 13 runs: 2 to 4 s each on 4 vCPUs, summing to 30 s.", "Its runs, timed or not, include those on the perfect crystal, and the semilocal search for the defect's structures."]}}